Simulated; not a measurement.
{"formula": "Mg2NbN3", "space_group": "C2/c", "property": "point defect", "of": {"defect": "interstitial H"}, "method": {"name": "DD-RSH-CAM supercell at one k-point, with the atoms held where r²SCAN left them after a search in PBEsol, and corrected for its size", "program": "VASP 6.6.1, with our DFT code for the band gap and the permittivities, and pydefect 0.10.1 for the correction", "known_error": "Hydrogen's levels were 0.13 eV from measured ones on average in eight semiconductors."}, "notes": ["Charges from +1 to −1 were calculated, in a supercell of 72 atoms whose images lie 9.5 Å apart. There, at one mean-value k-point, away from Γ, VASP relaxed twelve defect structures with PBEsol, and then, with r²SCAN, the best at each charge that the defect held. A relaxation stops, often at its first step in the second functional, once it is predicted to gain under 4 meV more in the first or 8 meV in the second, and that gain is counted. One that runs out of steps may have up to 50 meV left. The size correction (after Kumagai and Oba) uses a static permittivity of 11 to 76 by axis.", "VASP then ran DD-RSH-CAM on three of the defect's structures and on the perfect cell, with the atoms held. Those are the states that were stable in r²SCAN or might become so, and the hybrid hasn't tested any other charge. The valence-band top is the perfect cell's highest level, moved by r²SCAN's step from its k-point to the true top, and the gap of 2.8 eV is DD-RSH-CAM's by our DFT code. DD-RSH-CAM's share of exact exchange falls from 100% at short range to 17% at long range, which is the inverse of the crystal's electronic permittivity, and is half way between at 0.4 Å. Where a band edge is made of d levels whose shell isn't full, DD-RSH-CAM's gap can be far too wide: by 1 to 3 eV in the monoxides from MnO to NiO (Liu et al., 2020, J. Phys.: Condens. Matter 32, 015502). In our tests it is 0.7 eV too wide in TiO₂, whose shell is empty, and in LiCoO₂, whose cobalt has no moment, it is 6.5 eV where HSE06 gives 4.2.", "Only its likeliest places were calculated, so a lower one may have been missed. Only the nearest neighbours are listed, so longer bonds may be left out.", "The remaining notes are on the crystal's structure and ground state.", "The gap in r²SCAN is typically 20 to 30% too narrow, by our tests."], "structure": {"cell": {"a": 9.485, "b": 6.153, "c": 5.7, "beta": 117.83}, "sites": [["Mg", "8f", 0.1649, 0.0806, 0.0772], ["Nb", "4e", 0, 0.4106, 0.25], ["N", "4e", 0, 0.0995, 0.25], ["N", "8f", 0.1563, 0.4303, 0.0736]], "relaxed_in": "r²SCAN", "starting_structure": "a calculated one from the Materials Project"}, "values": {"host_band_gap_eV": 2.8, "stable_charges": [1, -1], "transition_levels": [{"charges": "+1/-1", "above_valence_band_eV": 2.35, "below_conduction_band_eV": 0.44}]}, "ground_state": {"method": "r²SCAN", "program": "our DFT code", "energy_above_hull_meV_per_atom": 0, "magnetic_order": "none"}, "notes_on_the_results": {"notes": ["As the Fermi level rises through the gap, the defect's charge goes from +1 to −1. (+1/−1) lies 2.35 eV above the valence-band top and 0.44 eV below the conduction-band bottom. It takes more than one electron at once (negative U), and there the charge 0 lies 0.42 eV higher by a hydrogen-like estimate.", "Counting from the valence-band top, the study from r²SCAN's energies, in HSE06's gap of 2.3 eV, has (+1/−1) at 1.94 eV. That puts (+1/−1) 0.37 eV below HSE06's conduction-band bottom.", "At a charge of +1, it has 1 N at 1.04 Å. At a charge of −1, it has 1 Nb at 1.91 Å, 2 Mg at 2.22 to 2.32 Å and 3 N at 2.28 to 2.31 Å."]}, "run_times": {"this_property": ["Our DFT code, r²SCAN DFPT permittivity and Born charges with their ground state (12 atoms, 105 k-points, further k-points of its own for the field's response): 18 s on 4 vCPUs (Intel Xeon 6975P-C).", "Our DFT code, RPA@r²SCAN dielectric matrix at one q-point with its ground state (12 atoms, 4 k-points, 1,320 empty bands, 150 eV screening cutoff): 21 s on 16 vCPUs (Intel Xeon).", "Our DFT code, DD-RSH-CAM single point (12 atoms, 60 k-points): 35 s on 16 vCPUs (AMD EPYC).", "Our DFT code, DD-RSH-CAM's screened stand-in single point with band energies (12 atoms, 60 k-points, bands at 5 k-points): 35 s on 16 vCPUs (AMD EPYC).", "Our DFT code, r²SCAN single point (12 atoms, 60 k-points): 6 s on 4 vCPUs (Intel Xeon 6975P-C).", "Our DFT code, HSE06 single point with band energies (12 atoms, 60 k-points, bands at 5 k-points): 46 s on 16 vCPUs (AMD EPYC).", "Our DFT code, r²SCAN single point with band energies (12 atoms, 5×5×5 k-mesh, bands at 4 k-points): 9 s on 4 vCPUs (AMD EPYC).", "Our DFT code, r²SCAN DFPT Γ-point phonons, permittivity and Born charges with their ground state (12 atoms, 105 k-points, further k-points of its own for the field's response): 44 s on 16 vCPUs (Intel Xeon).", "pydefect, finite-size charge corrections, 14 runs: 2 to 4 s each on 4 vCPUs (AMD EPYC), summing to 41 s.", "Its runs, timed or not, include those on the perfect crystal, and the semilocal search for the defect's structures."]}}